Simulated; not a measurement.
{"formula": "In3ZrS6", "space_group": "P2_1/m", "property": "plasma frequency and Fermi velocity", "method": {"name": "r²SCAN", "program": "The DFT code and BoltzTraP2 26.3.1", "known_error": "In our tests on 28 metals, its plasma frequencies missed the measured ones by 13% in the median and were mostly too high, most of all in the magnets Fe and FeSn, at 1.7 and 2.6 times the measured."}, "notes": ["BoltzTraP2 interpolated the bands from 7012 irreducible k-points. The sums over the Fermi surface are at 300 K, without spin–orbit coupling. The plasma frequency is Drude's, unscreened. All electrons are taken to have one mean free path λ, which isn't calculated. Correlations that make electrons heavier are left out."], "caution": "Some of these results are doubtful; see the notes after them.", "values": {"plasma_frequency_eV": 0.95, "rms_fermi_velocity_1e5_m_per_s": 3.43, "resistivity_times_mean_free_path_1e-16_ohm_m2": 235, "lowest_plasma_frequency_eV": 0.12, "highest_plasma_frequency_eV": 1.63, "resistivity_times_mean_free_path_along_best_axis_1e-16_ohm_m2": 84.6, "resistivity_times_mean_free_path_along_worst_axis_1e-16_ohm_m2": null}, "structure": {"cell": {"a": 11.398, "b": 3.765, "c": 12.12, "beta": 114.79}, "sites": [["In", "2e", 0.0776, 0.25, 0.4437], ["In", "2e", 0.6089, 0.25, 0.2946], ["In", "2e", 0.7892, 0.25, 0.7902], ["Zr", "2e", 0.3151, 0.25, 0.9794], ["S", "2e", 0.3225, 0.25, 0.552], ["S", "2e", 0.3612, 0.25, 0.2426], ["S", "2e", 0.5064, 0.25, 0.8997], ["S", "2e", 0.7572, 0.25, 0.1939], ["S", "2e", 0.8493, 0.25, 0.0093], ["S", "2e", 0.9486, 0.25, 0.7057]], "relaxed_in": "r²SCAN", "starting_structure": "a calculated one from the Alexandria database"}, "ground_state": {"method": "r²SCAN", "program": "dft", "energy_above_hull_meV_per_atom": 105, "magnetic_order": "none"}, "notes_on_the_results": {"notes": ["The plasma frequency is 1.63 eV along b, 0.19 at 8° from c and 0.12 at 8° from the normal to the bc plane, with a root mean square of 0.95. On their own k-mesh, these sums have 0.069 states per eV and atom at the Fermi level.", "The resistivity times λ is 84.6 × 10⁻¹⁶ Ω m² along b, 1500 at 9° from c and 3200 at 9° from the normal to the bc plane, with a harmonic mean of 235. A product of over 999 isn't given as a value, since it is only rough, and the k-mesh's noise can make it far too low.", "A plasma frequency under 0.2 eV may be mostly the k-mesh's noise.", "Its free electrons move almost only along one direction. Such a metal often opens a gap by a Peierls distortion, which needs a larger cell or less symmetry than the relaxation allows.", "In this method it has few carriers, whose number rests on a slight overlap of the bands, so these figures are only rough.", "The remaining notes are on the crystal's structure and ground state.", "The ground state's bands, in r²SCAN, touch or overlap only slightly, and that functional can close a real gap."]}, "run_times": {"this_property": ["r²SCAN single point with band energies, 18 runs (20 atoms, 96 k-points): from 17 s (bands at 52 k-points) to 1.9 min (bands at 1,168 k-points) on 16 vCPUs (AMD EPYC), summing to 20 min.", "BoltzTraP2, band interpolation and Boltzmann transport, 5 runs (20 atoms, 4 bands): from 2 s (140 irreducible k-points) to 30 s (2,444 irreducible k-points) on 4 vCPUs (AMD EPYC), summing to 42 s.", "BoltzTraP2, band interpolation and Boltzmann transport (20 atoms, 4 bands, 7,012 irreducible k-points): 2.1 min on 32 vCPUs (AMD EPYC).", "Together these used 6.4 vCPU-hours."]}}